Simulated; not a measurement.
{"formula": "Y3Mg3PdCuGa", "space_group": "P-6", "property": "electric field gradients and quadrupole couplings", "method": {"name": "r²SCAN", "program": "our DFT code", "known_error": "In our tests on 74 crystals, 83 quadrupole couplings of various elements lay typically 10% from the measured ones, and within 25% four times in five, though small ones can be far off."}, "notes": ["The gradients are for atoms at rest. Vzz is the tensor's principal value of largest size. A coupling is the size of eQVzz/h, for the isotope's tabulated quadrupole moment Q (Stone, IAEA, INDC(NDS)-0833, 2021).", "The gradient at Pd is what is left of large parts that cancel. In our repeats of gradients over 0.3 × 10²¹ V/m² that passed our other checks, our DFT code's and VASP's sizes differed by over a quarter at 3 of 36 sites of Pd and 12 of 55 of Pt."], "caution": "Some of these results are doubtful; see the notes after them.", "structure": {"cell": {"a": 7.582, "c": 3.96}, "sites": [["Y", "3j", 0.3217, 0.0734, 0], ["Mg", "3k", 0.0902, 0.6623, 0.5], ["Pd", "1b", 0, 0, 0.5], ["Cu", "1c", "1/3", "2/3", 0], ["Ga", "1f", "2/3", "1/3", 0.5]], "relaxed_in": "r²SCAN", "starting_structure": "a calculated one from the Open Quantum Materials Database"}, "values": {"sites": {"Y": {"Vzz_1e21_V_per_m2": 4.1, "asymmetry": 0.1}, "Mg": {"Vzz_1e21_V_per_m2": 0.09, "asymmetry": 0.51, "isotope": "25Mg", "quadrupole_coupling_size_MHz": 0.443, "highest_NQR_line_MHz": 0.127}, "Pd": {"Vzz_1e21_V_per_m2": 10.0, "asymmetry": 0.0, "isotope": "105Pd", "quadrupole_coupling_size_MHz": 160, "highest_NQR_line_MHz": 47.9}, "Cu": {"Vzz_1e21_V_per_m2": 1.67, "asymmetry": 0.0, "Vzz_axis": "along c", "isotope": "63Cu", "quadrupole_coupling_size_MHz": 8.89, "highest_NQR_line_MHz": 4.45}, "Ga": {"Vzz_1e21_V_per_m2": 2.9, "asymmetry": 0.0, "isotope": "69Ga", "quadrupole_coupling_size_MHz": 12.0, "highest_NQR_line_MHz": 5.99}}}, "ground_state": {"method": "r²SCAN", "program": "our DFT code", "energy_above_hull_meV_per_atom": 20, "magnetic_order": "none"}, "notes_on_the_results": {"notes": ["By Löwdin's projections, Cu's d orbitals hold 9.81 electrons, and dxy + dx²−y² − (dxz + dyz)/2 − dz² is −0.02, with z along the axis of Vzz. These counts move charge from anions to cations, so they compare only between sites with like neighbours, and to about 0.03 electron. A positive imbalance makes Vzz more positive, but uneven p orbitals, which aren't counted, often outweigh it.", "At Y, Mg, Pd and Ga, a coarser mesh of k-points may change the gradient by up to a quarter, or by 0.04 × 10²¹ V/m² where it is small."]}, "run_times": {"this_property": ["Our DFT code, r²SCAN single point with electric field gradients, 2 runs (9 atoms): 19 s (1,200 k-points) and 28 s (2,541 k-points) on 16 vCPUs (AMD EPYC).", "Our DFT code, r²SCAN single point (9 atoms, 588 k-points): 35 s on 4 vCPUs (AMD EPYC).", "Together these used 15 vCPU-minutes."]}}